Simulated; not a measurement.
{"formula": "Cd2Nb2O7", "space_group": "Fd-3m", "property": "lattice thermal conductivity", "of": {"temperature_K": 300}, "method": {"name": "harmonic phonons by finite displacements in r²SCAN", "program": "Our DFT code for the forces and phonopy 4.13 for the interpolation, with our own scripts for the force constants and sums", "known_error": "In our tests of r²SCAN, 11 of 136 crystals with a measured structure had an imaginary mode, and in 7 crystals whose lowest mode was at 20i to 73i cm⁻¹, VASP's lay within 9 cm⁻¹ of it."}, "notes": ["The remaining notes are on the crystal's structure and ground state.", "The gap in r²SCAN is typically 20 to 30% too narrow, by our tests."], "caution": "Some of these results are doubtful; see the notes after them.", "structure": {"origin_choice": 2, "cell": {"a": 10.389}, "sites": [["Cd", "16c", 0, 0, 0], ["Nb", "16d", 0.5, 0.5, 0.5], ["O", "8a", 0.125, 0.125, 0.125], ["O", "48f", 0.4317, 0.125, 0.125]], "relaxed_in": "r²SCAN", "starting_structure": "a measured one from the Crystallography Open Database"}, "values": {"conductivity_W_per_m_K": null}, "ground_state": {"method": "r²SCAN", "program": "our DFT code", "energy_above_hull_meV_per_atom": 13, "magnetic_order": "none"}, "notes_on_the_results": {"notes": ["No conductivity was calculated, since the Boltzmann equation needs every phonon to be real.", "There are imaginary modes at 3 of the 3 wavevectors that were calculated. The lowest calculated mode is 100i cm⁻¹ at Γ. It has 50% of its kinetic energy on O and 41% on Nb. O moves furthest. So the crystal would distort at 0 K, unless zero-point motion prevents it. Heat can make such a structure stable, which harmonic phonons can't show."]}, "run_times": {"this_property": ["Our DFT code, r²SCAN single point (22 atoms, 4×4×4 k-mesh): 14 s on 4 vCPUs (AMD EPYC).", "Our DFT code, r²SCAN single point, 19 runs: from 12 s (22 atoms, 4×4×4 k-mesh) to 29 s (44 atoms, 32 k-points) on 16 vCPUs (AMD EPYC), summing to 6.7 min.", "Our DFT code, r²SCAN DFPT permittivity and Born charges with their ground state (22 atoms, 3×3×3 k-mesh, further k-points of its own for the field's response): 22 s on 4 vCPUs (Intel Xeon 6975P-C).", "phonopy, phonon spectrum and thermal properties from given force constants (22 atoms): 3 s on 4 vCPUs (AMD EPYC).", "phonopy, phonon density of states from given force constants (22 atoms): 2 s on 4 vCPUs (AMD EPYC).", "Together these used 1.8 vCPU-hours."]}}